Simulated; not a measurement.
{"formula": "VCuSn2", "space_group": "P4/nmm", "property": "magnetic ground state among collinear orders", "method": {"name": "r²SCAN", "program": "dft", "known_error": "On metals of V to Ni other than oxides and halides in our tests, it told rightly whether a magnet has a net moment or is an antiferromagnet in 82 of 96, made strong magnets' net moments 14% too large on average, and gave moments to 13 of 22 that have no magnetic order. Its competing phases and elements may have used any of our builds. Put on one zero, their energies agreed within 0.13 meV per atom in nine of ten, but about one magnetic run in fifty ended in another state."}, "notes": ["The moments are spins alone, and a site's is that within a sphere whose radius is about 0.4 of its atom's shortest bond.", "The values with spin–orbit coupling rest on a further run, with no atom moved and the spins started along c. All the others leave it out.", "r²SCAN puts grey tin, the reference for Sn, about 0.1 eV per atom too far below white tin, the metal (against the real difference in Mehl et al., arXiv:2010.07168). So a metal's formation energy can be about 0.1 eV too high for each Sn atom, as our fit to measured intermetallics also finds, with a wide scatter. That changes its energy above the hull only where elemental Sn is a competing phase.", "Plain r²SCAN's moments in the antiferromagnetic metals that we tested were about right where the measured ones are large, but 1 to 2 μB too high where those are about 2 μB or less. Plain r²SCAN also gives moments, small or large, to many metals that have no magnetic order."], "caution": "Some of these results are doubtful; see the notes after them.", "values": {"magnetic_order": "antiferromagnetic", "kind_of_order_is_decided_in_this_method": true, "net_moment_μB_per_formula_unit": 0.0, "site_moments_μB": {"V": [2.44, -2.44]}, "with_spin_orbit": {"sizes_of_spin_moments_μB": {"V": 2.44}}, "without_it_on_the_same_k_points": {"sizes_of_spin_moments_μB": {"V": 2.44}}, "list_of_orders": [{"order": "spins opposed in none of the V–V pairs at 4.14 Å, all at 5.20 Å and none at 5.23 Å", "energy_meV_per_magnetic_atom": -43}, {"order": "the ground state's order (spins opposed in half of the V–V pairs at 4.14 Å, half at 5.20 Å and half at 5.23 Å)", "energy_meV_per_magnetic_atom": -16.1}, {"order": "spins opposed in none of the V–V pairs at 4.14 Å, all at 5.20 Å and all at 5.23 Å", "energy_meV_per_magnetic_atom": -8.4}, {"order": "parallel spins", "energy_meV_per_magnetic_atom": 0}, {"order": "spins opposed in all of the V–V pairs at 4.14 Å, half at 5.20 Å and half at 5.23 Å", "energy_meV_per_magnetic_atom": 76}]}, "structure": {"origin_choice": 2, "cell": {"a": 4.121, "c": 8.777}, "sites": [["V", "2c", 0.25, 0.25, 0.2533], ["Cu", "2a", 0.75, 0.25, 0], ["Sn", "2b", 0.75, 0.25, 0.5], ["Sn", "2c", 0.25, 0.25, 0.8174]], "relaxed_in": "r²SCAN", "starting_structure": "a guess, made by putting other elements into a structure that a learned potential had relaxed, and scaling its cell"}, "ground_state": {"method": "r²SCAN", "program": "dft", "energy_above_hull_meV_per_atom": 178}, "notes_on_the_results": {"notes": ["By their coarse meshes of k-points, the list's energies can be several meV off.", "Spins are opposed in half of the V–V pairs at 4.12 Å and in half at 5.22 Å. The spins form (100) layers 2.1 Å apart, two up and two down.", "This is the lowest state found from 12 collinear starts. The list's distances and energies, per V, are from rougher runs with fewer k-points, on the structure relaxed from parallel spins. With the two compared states relaxed and with the full k-points, this state lies 52 meV per V below parallel spins. The order that is lowest in the list ends 6.0 meV per V above this one. The list leaves out further states, from +51 up.", "In its magnetic order, a distortion strains the crystal by up to 2.2% and shifts atoms by up to 0.09 Å, which is averaged out in the structure that is given."]}}